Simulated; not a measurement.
{"formula": "LiCl·H2O", "space_group": "Cmcm", "property": "relaxed structure and formation energy", "method": {"name": "r²SCAN", "program": "dft", "known_error": "On oxides and halides in our tests, it missed measured formation enthalpies by 0.07 eV per atom and volumes by 1% on average. Its competing phases and elements may have used any of our builds. Put on one zero, their energies agreed within 0.13 meV per atom in nine of ten, but about one magnetic run in fifty ended in another state."}, "notes": ["A learned potential took the relaxation's first steps, and DFT finished it. No distortion of lower symmetry was looked for, except any that an order of spins or orbitals brings, so the crystal may be unstable against one.", "The hull is built from a list of measured and predicted phases of these elements, in the same method. Most of those were relaxed by a learned potential and then loosely by DFT, which in a few left the potential's cell as it was.", "The formation energy leaves out zero-point energy, which matters with so much hydrogen.", "A label such as Li1 counts that element's sites, in the structure's order.", "The formation energy is relative to bcc Li, O₂ molecules, H₂ molecules and Cl₂ molecules.", "Our list of phases has no other structure of this formula, so none was compared.", "The gap in r²SCAN is typically 20 to 30% too narrow, by our tests."], "values": {"formation_energy_eV_per_atom": -1.475, "energy_above_hull_meV_per_atom": 0, "cohesive_energy_eV_per_atom": 3.55, "band_gap_eV": 6.17, "gap_is_direct": true, "least_direct_gap_eV": 6.17, "density_g_per_cm3": 1.81, "volume_Å3_per_atom": 11.07, "magnetic_order": "none", "dimensions_of_bonding": 3, "is_polar": false, "nearest_neighbours_Å": {"O–H": 0.98, "Li–O": 2.0, "H–Cl": 2.21}, "neighbours": {"Li1": "2 O at 2.04 Å (180° apart) and 4 Cl at 2.63 Å [LiO₂Cl₄ octahedron, angles 87 to 93°]", "Li2": "2 O at 2.00 Å (156° apart) and 4 Cl (2 at 2.53 and 2 at 2.90 Å) [LiO₂Cl₄ octahedron, uneven bonds, angles 77 to 103°]", "O": "2 H at 0.98 Å (102° apart) and 2 Li at 2.00 and 2.04 Å (Li–O–Li 101°)", "H": "1 O at 0.98 Å, facing 1 Cl at 2.21 Å (O–H···Cl 162°)", "Cl": "2 H at 2.21 Å (bonded to other atoms) and 4 Li (1 at 2.53, 2 at 2.63 and 1 at 2.90 Å)"}, "shortest_distances_of_other_pairs_Å": {"Li–Li": 3.1}, "lowest_mixture_of_other_formulas": [{"formula": "LiCl·2H2O", "space_group": "P2_1/c", "share_of_atoms": 0.8, "formation_energy_eV_per_atom": -1.32, "structure_is_by_analogy": true}, {"formula": "LiCl", "space_group": "Fm-3m", "share_of_atoms": 0.2, "formation_energy_eV_per_atom": -2.071, "structure_is_from": "the Materials Project"}], "energy_above_that_mixture_meV_per_atom": -5}, "measured": ["Measured at an unlisted temperature: a = 7.583 Å, b = 7.681 Å and c = 7.624 Å (Hönnerscheid et al., Zeitschrift für anorganische und allgemeine Chemie 629, 312, 2003; COD 1535492). The relaxed volume is 0.3% smaller. In the measured cell, the relaxed fractional coordinates put every atom but H within 0.05 Å of its measured place, and every H within 0.16 Å. A measured place of H is often rough, above all where it was found with X-rays, which hardly see H and put it too near the atom that it is bonded to.", "The measured enthalpy of formation is −1.477 eV per atom, at 298 K, from a table of recommended values, taken here to be of the form with space group Cmcm (assessed by Wagman et al., NBS Technical Note 270-8, 1981).", "A measured enthalpy of formation is usually for about 298 K, and from the elements in their standard states. It includes zero-point motion and the heat that the compound and its elements take up from 0 K, which a calculated formation energy leaves out.", "Measured on LiCl(H2O) (tetragonal): density 1.78 g/cm³.", "Measured on LiCl(H2O) (tetragonal): density 1.73 g/cm³.", "Measured on LiCl(H2O) (tetragonal, P42/nmc): density 1.78 g/cm³.", "Measured: formation enthalpy -1.477 eV/atom (powder, 298.15 K, National Bureau of Standards evaluation of thermochemical measurements).", "Measured: formation enthalpy -712.5 kJ/mol for LiH2ClO, or -1.477 eV/atom (powder, 298.15 K, National Bureau of Standards evaluation of thermochemical measurements).", "Measured: formation enthalpy -712.5 kJ/mol for LiH2ClO (powder, 298.15 K, National Bureau of Standards evaluation of thermochemical measurements).", "Measured: volume 11.26 Å³/atom (173 K, diffraction).", "Measured: volume 11.10 Å³/atom (diffraction)."], "structure": {"cell": {"a": 7.592, "b": 7.681, "c": 7.591}, "sites": [["Li", "4a", 0, 0, 0], ["Li", "4c", 0, 0.3197, 0.25], ["O", "8f", 0, 0.2652, 0.507], ["H", "16h", 0.1004, 0.3147, 0.5705], ["Cl", "8g", 0.2389, 0.0248, 0.25]], "relaxed_in": "r²SCAN", "before_relaxation": {"source": "a measured one from the Crystallography Open Database", "space_group": "Cmcm", "cell": {"a": 7.583, "b": 7.681, "c": 7.624}, "sites": [["Li", "4a", 0, 0, 0], ["Li", "4c", 0, 0.3144, 0.25], ["O", "8f", 0, 0.265, 0.506], ["H", "16h", 0.0906, 0.3039, 0.5572], ["Cl", "8g", 0.2378, 0.0235, 0.25]]}}, "notes_on_the_results": {"notes": ["Through its 2 O and 4 Cl, Li1 shares faces with 2 Li, edges with 2 Li, and corners with 4 Li (Li–Cl–Li 120°). Through its 2 O and 4 Cl, Li2 shares faces with 2 Li, and corners with 8 Li (Li–Cl–Li 120 to 167°).", "The relaxed crystal is itself among the listed phases, one from the Materials Project, and the Materials Project or the COD lists a sample in its space group.", "No moments survive from a start with parallel spins.", "The band gap is direct, at Γ."]}, "run_times": {"relaxation_and_ground_state": ["r²SCAN single point, 2 runs (20 atoms): 8 s (36 k-points, spin-polarised) and 11 s (192 k-points) on 4 vCPUs (AMD EPYC).", "r²SCAN relaxation (20 atoms, 36 k-points, 6 steps): 10 s on 4 vCPUs (AMD EPYC).", "r²SCAN single point with band energies (20 atoms, 36 k-points, bands at 55 k-points): 4 s on 16 vCPUs (AMD EPYC).", "r²SCAN single point with band energies (20 atoms, 36 k-points, bands at 11 k-points): 7 s on 4 vCPUs (AMD EPYC).", "Together these used 3.5 vCPU-minutes."]}}